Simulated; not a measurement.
{"formula": "Y4Rh3Si", "space_group": "Pmm2", "property": "plasma frequency and Fermi velocity", "method": {"name": "r²SCAN", "program": "The DFT code and BoltzTraP2 26.3.1", "known_error": "In our tests on 28 metals, its plasma frequencies missed the measured ones by 13% in the median and were mostly too high, most of all in the magnets Fe and FeSn, at 1.7 and 2.6 times the measured."}, "notes": ["BoltzTraP2 interpolated the bands from 540 irreducible k-points. The sums over the Fermi surface are at 300 K, without spin–orbit coupling. The plasma frequency is Drude's, unscreened. All electrons are taken to have one mean free path λ, which isn't calculated. Correlations that make electrons heavier are left out."], "structure": {"cell": {"a": 3.927, "b": 4.116, "c": 10.657}, "sites": [["Y", "1a", 0, 0, 0], ["Y", "1b", 0, 0.5, 0.2899], ["Y", "1c", 0.5, 0, 0.504], ["Y", "1d", 0.5, 0.5, 0.7816], ["Rh", "1a", 0, 0, 0.7304], ["Rh", "1b", 0, 0.5, 0.5597], ["Rh", "1c", 0.5, 0, 0.2109], ["Si", "1d", 0.5, 0.5, 0.0764]], "relaxed_in": "r²SCAN", "starting_structure": "a calculated one from the Alexandria database"}, "values": {"plasma_frequency_eV": 2.24, "rms_fermi_velocity_1e5_m_per_s": 2.77, "resistivity_times_mean_free_path_1e-16_ohm_m2": 30.0, "lowest_plasma_frequency_eV": 1.35, "highest_plasma_frequency_eV": 2.9, "resistivity_times_mean_free_path_along_best_axis_1e-16_ohm_m2": 17.5, "resistivity_times_mean_free_path_along_worst_axis_1e-16_ohm_m2": 81.1}, "ground_state": {"method": "r²SCAN", "program": "dft", "energy_above_hull_meV_per_atom": 60, "magnetic_order": "none"}, "notes_on_the_results": {"notes": ["The plasma frequency is 2.90 eV along a, 2.19 along b and 1.35 along c, with a root mean square of 2.24. On their own k-mesh, these sums have 0.54 states per eV and atom at the Fermi level.", "The resistivity times λ is 17.5 × 10⁻¹⁶ Ω m² along a, 32.7 along b and 81.1 along c, with a harmonic mean of 30.0."]}, "run_times": {"this_property": ["r²SCAN single point with band energies (8 atoms, 270 k-points, bands at 90 k-points): 29 s on 4 vCPUs (AMD EPYC).", "r²SCAN single point with band energies, 4 runs (8 atoms, 270 k-points): from 11 s (bands at 225 k-points) to 19 s (bands at 320 k-points) on 16 vCPUs, summing to 63 s.", "BoltzTraP2, band interpolation and Boltzmann transport, 3 runs (8 atoms, 6 bands): from 4 s (90 irreducible k-points) to 6 s (225 irreducible k-points) on 4 vCPUs (AMD EPYC), summing to 14 s.", "Together these used 20 vCPU-minutes."]}}